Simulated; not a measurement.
{"formula": "SrNb2O6", "space_group": "P2_1/c", "property": "point defect", "of": {"defect": "interstitial O"}, "method": {"name": "r²SCAN supercell at one k-point, searched from several starting structures in PBEsol, relaxed in VASP, given its energies by single points in our DFT code, corrected for its size, and set against HSE06's band edges", "program": "VASP 6.6.1 for the supercells' structures, with our DFT code for their energies, our DFT code for the band edges and the permittivity, and pydefect 0.10.1 for the correction", "known_error": "This sort of defect wasn't checked systematically, but donors' levels deeper than 0.1 eV were 0.4 eV from measured ones on average, and anion vacancies' 0.6 eV; formation energies were 0.5 eV off for Schottky and Frenkel pairs, nearly all in halides, and a like calculation of neutral oxygen vacancies was 0.8 eV off. All those tests but the oxygen vacancies' had VASP's energies for the supercells, and not our DFT code's. The cells weren't relaxed again in our DFT code, which would usually change the energies only slightly."}, "notes": ["Charges from +4 to −2 were calculated, in a supercell of 72 atoms whose images lie 9.5 Å apart. There, at one mean-value k-point, away from Γ, VASP relaxed 24 defect structures with PBEsol, and then, with r²SCAN, the best at each charge that the defect held. A relaxation stops, often at its first step in the second functional, once it is predicted to gain under 4 meV more in the first or 8 meV in the second, and that gain is counted. One that runs out of steps may have up to 50 meV left. The size correction (after Kumagai and Oba) uses a static permittivity of 16 to 51 by axis.", "The remaining notes are on the crystal's structure and ground state.", "In a wide-gap oxide of Ti, V, Nb, Ta, Mo or W, the gap in r²SCAN is typically 0 to 15% below the measured edge of absorption, by our tests."], "caution": "Some of these results are doubtful; see the notes after them.", "values": {"host_band_gap_eV": 4.53, "stable_charges": [4, 3, 2, 1, 0, -2], "transition_levels": [{"charges": "+4/+3", "above_valence_band_eV": 0.14, "below_conduction_band_eV": 4.39}, {"charges": "+3/+2", "above_valence_band_eV": 0.94, "below_conduction_band_eV": 3.59}, {"charges": "+2/+1", "above_valence_band_eV": 1.16, "below_conduction_band_eV": 3.38}, {"charges": "+1/0", "above_valence_band_eV": 1.27, "below_conduction_band_eV": 3.26}, {"charges": "0/-2", "above_valence_band_eV": 2.62, "below_conduction_band_eV": 1.92}], "formation_energy_with_fermi_level_at_valence_band_top_eV": {"+4": -1.21, "+3": -1.06, "+2": -0.12, "+1": 1.03, "0": 2.31, "-2": 7.54}, "formation_energy_with_fermi_level_in_mid_gap_eV": 2.31, "growth_for_these_energies": {"favours_the_defect": "most", "chemical_potentials_from_elements_at_0_K_eV": {"O": -1.1}, "in_equilibrium_with": ["O₂ gas at 1000 K and 1 bar"]}, "opposite_growth": {"chemical_potentials_from_elements_at_0_K_eV": {"O": -3.97}, "in_equilibrium_with": ["solid SrNb₂O₄ from the Materials Project"], "adds_to_formation_energy_eV": 2.87}, "unpaired_electrons": {"+4": 0, "+3": 1, "+2": 0, "+1": 1, "0": 0, "-2": 0}}, "structure": {"cell": {"a": 7.717, "b": 5.601, "c": 11.046, "beta": 90.32}, "sites": [["Sr", "4e", 0.2499, 0.0352, 0.0391], ["Nb", "4e", 0.0122, 0.5258, 0.144], ["Nb", "4e", 0.4765, 0.0336, 0.3573], ["O", "4e", 0.0336, 0.7187, 0.9743], ["O", "4e", 0.0483, 0.6373, 0.712], ["O", "4e", 0.2486, 0.1408, 0.3711], ["O", "4e", 0.2508, 0.0328, 0.6462], ["O", "4e", 0.4491, 0.6421, 0.7129], ["O", "4e", 0.4668, 0.7195, 0.9743]], "relaxed_in": "r²SCAN", "starting_structure": "a measured one from the Crystallography Open Database"}, "ground_state": {"method": "r²SCAN", "program": "our DFT code", "energy_above_hull_meV_per_atom": 0, "magnetic_order": "none"}, "notes_on_the_results": {"notes": ["Aligned by the mean electrostatic potential, HSE06's valence-band top lies 0.72 eV below r²SCAN's, and its conduction-band bottom 0.30 eV above r²SCAN's, whose gap is 3.51 eV with the supercell's settings. Unless it is said below, a deep level stays put while those edges move, so its depth changes by that edge's shift.", "The formation energies and levels are from single points in our DFT code with r²SCAN, at the same k-point, on the structures that VASP relaxed: the perfect cell's and the defect's at charges of +4, +3, +2, +1, 0, −1 and −2, and also as the trapped hole distorts it. The elements' energies are our DFT code's too, as the chemical potentials are. The structures, the spins, the orbitals that decide which states count and the relaxation that follows a capture are VASP's. So are r²SCAN's own gap and band edges above, and the energy by which the perfect crystal traps a carrier, which therefore compares only roughly with the energies here.", "The level (0/−2) takes more than one electron at once (negative U), and there the charge −1 lies 0.43 eV higher with its hole self-trapped (and its self-interaction taken out).", "At a charge of −2, it has 2 Nb at 1.95 to 2.02 Å, 3 O at 2.29 to 2.33 Å and 1 Sr at 2.40 Å, and one O atom has moved 0.9 Å away from it. At a charge of 0, it has 1 O at 1.48 Å. At a charge of +1, with one unpaired electron and 81% of the atoms' spin on two O, it has 1 O at 1.38 Å. At a charge of +2, it has 2 O at 1.48 Å. At a charge of +3, with one unpaired electron and 78% of the atoms' spin on three O, it has 2 O at 1.39 Å.", "From its element at 0 K, whatever else that would form, it costs 1.10 eV less.", "The following capture's numbers are only for information, and aren't settled, since one of its two states is never stable. At a charge of −1 the defect can capture an electron from the conduction-band bottom, which frees 2.34 eV. The atoms then move, by 6.6 amu^½ Å in mass-weighted distance, and give 1.24 eV to phonons, so the emission peaks at 1.11 eV. Of that relaxation, 0.35 eV is the correction for the cell's size, mostly for the ions' polarisation beyond it. The motion and its forces are only those within the cell. By the forces that set off that motion, the phonons' mean energy is 67 meV, and so the Huang–Rhys factor is 18. That makes the band 0.68 eV wide at half its height in the cold, and 0.73 eV at 300 K. The two states' parabolas cross 0.25 eV up, which is the classical barrier to capture without light. Any error in HSE06's gap passes into these energies. This capture is at the level (−1/−2), 2.19 eV above the valence-band top and 2.34 eV below the conduction-band bottom. That isn't among the levels above, since the state at a charge of −1 misses being stable by 0.43 eV where it comes nearest. In that state the hole traps itself. It is shared by two O, which close from 2.33 to 2.06 Å and hold 44% and 35% of its orbital.", "That near the valence-band top, and at so high a charge, (+4/+3) may not lie in the gap at all, given the error of the correction for the cell's size.", "With the Fermi level at the valence-band top, the formation energy is 5.35 eV at a charge of −1. By these runs that charge is never stable.", "O₂ is taken as no richer than at 1000 K and 1 bar, and all else is at 0 K. With the Fermi level less than 0.35 eV above the valence-band top, or less than 0.76 eV below the conduction-band bottom, its energy is below zero, so it would form until it had pushed the Fermi level back.", "The level (+4/+3) lies inside r²SCAN's own valence band, and would leave the gap if it moved with that edge to HSE06's. By this method, the last hole at a charge of +4 and +3 is bound hardly more deeply, if at all, than one that traps itself in the perfect crystal, which gains 0.84 eV with its self-interaction avoided. So it may belong or pass to the host, and those charges may not be stable. The charges +2 and +1 are stable by 0.11 eV at most, which is within this method's error, so they may not all be stable. Its structure at a charge of +4 isn't described here, and may differ by bonds that are broken or made. Each charge's spin was chosen in PBEsol, at a k-point that splits degenerate levels, so a higher one may be the true one. Only its likeliest places were calculated, so a lower one may have been missed. Only the nearest neighbours are listed, so longer bonds may be left out. In such a compound of Nb, HSE06's gap may be too wide as well as too narrow, and the levels' depths err with it. The edges' error also passes into the formation energies of charged states, and of those with a shallow or localised carrier."]}, "run_times": {"this_property": ["Our DFT code, r²SCAN single point, 11 runs: from 14 s (73 atoms, 1 k-point) to 2.8 min (73 atoms, 1 k-point, spin-polarised, charged cell) on 4 vCPUs, summing to 9.9 min.", "Our DFT code, HSE06 single point (36 atoms, 18 k-points): 1.7 min on 16 vCPUs (AMD EPYC 9R45).", "Our DFT code, r²SCAN single point with band energies, 2 runs (36 atoms, 48 k-points): 35 s (bands at 4 k-points) and 85 s (bands at 12 k-points) on 4 vCPUs (Intel Xeon).", "Our DFT code, r²SCAN DFPT Γ-point phonons, permittivity and Born charges with their ground state (36 atoms, 24 k-points, further k-points of its own for the field's response): 7 s on one H100 GPU.", "pydefect, finite-size charge corrections, 33 runs: 2 to 5 s each on 4 vCPUs, summing to 84 s.", "Its runs, timed or not, include those on the perfect crystal, and any on an element, but not those behind its hull of competing phases."]}}